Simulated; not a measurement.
{"formula": "InAlAs2", "space_group": "I-42d", "property": "pair of antisites", "of": {"defect": "Al and In on each other's sites", "charge": 0}, "method": {"name": "r²SCAN+rVV10 supercell, relaxed in a fixed cell", "program": "dft", "known_error": "It wasn't checked against measurement; in seven tests a larger cell changed it by up to 0.34 eV, and may change it by more where the two atoms aren't neighbours or leave their sites."}, "notes": ["Two nearby atoms of unlike elements, from among Al, As and In, were exchanged in a supercell of 64 atoms that repeats every 11.7 Å, and all atoms were relaxed in the fixed cell.", "Only the neutral defect was calculated, though in a crystal with a gap a charged one may cost less.", "The remaining notes are on the crystal's structure and ground state.", "The gap in r²SCAN+rVV10 is typically 20 to 30% too narrow, by our tests."], "values": {"energy_to_exchange_two_nearby_atoms_eV": 0.16}, "structure": {"cell": {"a": 5.871, "c": 11.689}, "sites": [["In", "4a", 0, 0, 0], ["Al", "4b", 0, 0, 0.5], ["As", "8d", 0.2761, 0.25, 0.125]], "relaxed_in": "r²SCAN+rVV10", "starting_structure": "a calculated one from the Alexandria database"}, "ground_state": {"method": "r²SCAN+rVV10", "program": "dft", "energy_above_hull_meV_per_atom": 0, "magnetic_order": "none"}, "notes_on_the_results": {"notes": ["The cheapest pair is Al–In (4.14 Å), whose exchange takes 0.16 eV.", "The mean distance to the atoms that were nearest to each site goes from 2.45 to 2.60 Å with In on Al's site (4 As) and from 2.63 to 2.48 Å with Al on In's site (4 As).", "The crystal's gap in r²SCAN+rVV10 is 1.34 eV, and the swap leaves no level deep in it, and no free electrons or holes.", "A learned potential (PET-OMat) gave DFT its first guess, and found no other low minimum by pushing the atoms around this pair, leaving aside any in which it goes back. Further pairs were relaxed only with that potential, which puts As–In (2.63 Å) and Al–As (2.45 Å) higher, though it can misrank them.", "The remaining notes are on the crystal's structure and ground state.", "An estimate puts this formula's other structure higher. It rests on a stored DFT result in the DFT code's r²SCAN, shifted by a fit to the scale of the DFT code's r²SCAN+rVV10. Only the shift depends on a structure that a learned potential relaxed."]}, "run_times": {"this_property": ["The learned potential PET-OMat, relaxations of a supercell with an antisite pair (64 atoms, 3 defect positions): 23 s on 16 vCPUs (AMD EPYC).", "r²SCAN+rVV10 relaxation in a fixed cell, 2 runs (64 atoms, 9 k-points, 4 steps): 44 to 72 s each on 16 vCPUs (AMD EPYC).", "r²SCAN+rVV10 single point, 3 runs (64 atoms): from 58 s to 84 s (both of those: 9 k-points, spin-polarised) on 16 vCPUs (AMD EPYC), summing to 3.4 min.", "r²SCAN+rVV10 single point, 2 runs (8 atoms): 8 s (72 k-points) and 11 s (128 k-points) on 4 vCPUs (AMD EPYC).", "Together these used 93 vCPU-minutes.", "Its runs, timed or not, include those on the perfect crystal."]}}